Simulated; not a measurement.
{"formula": "HfTi2S6", "space_group": "P-31m", "property": "lattice thermal conductivity", "of": {"temperature_K": 300}, "method": {"name": "the phonons' Boltzmann equation with three-phonon, four-phonon and isotope scattering, and wave-like tunnelling between branches, on forces from r²SCAN+rVV10", "program": "The DFT code, phono3py 4.13 and FourPhonon 1.3, with our own scripts for the force constants", "known_error": "In our test of r²SCAN+rVV10 near 300 K on 14 crystals of layers or chains, and none of molecules, it was typically a factor of 1.4 from the measured value, and mostly too high."}, "notes": ["Hf and Ti are ordered here on sites with like surroundings, over which a real sample may mix them at random. The conductivity is the ordered model's. Scattering by disorder is left out, so the disordered alloy's may be several times lower, above all where it mixes unlike masses.", "The conductivity is a mean over directions, for the perfect lattice as it is at 0 K, whether or not that survives to this temperature.", "The force constants were fitted to the forces in 100 randomly displaced supercells, with Born charges found by perturbation theory with r²SCAN.", "Across weak bonds the value is the least sure: in three layered crystals, other random supercells moved it by 11 to 24%, and the ratio of the best direction to the worst by up to 37%.", "The strongest bonds set the cubic forces' share, which says little of a loosely held atom.", "The carriers' medians are weighted by the heat that each mode carries, and that of the free path needn't be the product of the other two. These medians follow whichever modes still carry the heat, so more scattering can raise them.", "The carriers' speed along a direction is only its part that way, and the figures that name no direction are of the mean.", "Branches are counted from the lowest at each wavevector.", "The phonons' mesh has 1,331 wavevectors, and a listed mode's share of the heat is that of all its equivalent wavevectors together. The modes nearest Γ also stand for the longer waves that the mesh misses, so their shares, and those of the lowest frequencies, depend on the mesh.", "Tunnelling between branches is in the conductivity, and is left out of the shares of the heat and of the medians.", "Wavevectors q are in the reciprocal axes of the conventional cell.", "The values leave out spin–orbit coupling."], "caution": "Some of these results are doubtful; see the notes after them.", "values": {"conductivity_W_per_m_K": 4.6, "conductivity_by_axis_W_per_m_K": {"a": 6.0, "b": 6.0, "c": 1.9}, "isotopically_pure_conductivity_W_per_m_K": 4.6, "conductivity_in_100_nm_grains_W_per_m_K": 2.5, "conductivity_by_axis_within_one_100_nm_grain_W_per_m_K": {"a": 3.4, "b": 3.4, "c": 0.86}, "frequency_below_which_heat_is_carried_in_100_nm_grains_cm-1": {"50%": 47, "90%": 185}, "percent_of_heat_by_the_lowest_three_branches_in_100_nm_grains": 76, "lattice_thermal_diffusivity_mm2_per_s": 2.5, "isochoric_heat_capacity_MJ_per_m3_K": 1.82, "heat_carriers": {"median_free_path_nm": 92, "median_speed_km_per_s": 3.0, "median_lifetime_ps": 30, "percent_of_heat_capacity_that_carries_half_the_heat": 0.46}, "heat_carriers_along_the_best_direction": {"median_speed_km_per_s": 2.8, "median_lifetime_ps": 24, "percent_of_heat_capacity_that_carries_half_the_heat": 0.25}, "heat_carriers_along_the_worst_direction": {"median_speed_km_per_s": 2.0, "median_lifetime_ps": 110, "percent_of_heat_capacity_that_carries_half_the_heat": 0.06}, "frequency_below_which_heat_is_carried_cm-1": {"50%": 36, "90%": 91}, "percent_of_heat_by_frequency_cm-1": {"0 to 20": 13, "20 to 40": 46, "40 to 60": 18, "60 to 80": 9, "80 to 100": 4, "100 to 120": 0, "120 to 140": 1, "140 to 160": 1, "160 to 180": 0, "180 to 200": 1, "over 200": 4}, "percent_of_heat_by_branch": {"1": 30, "2": 23, "3": 34, "4": 0, "5": 4, "6": 2, "7 to 27": 7}, "modes_that_carry_the_most_heat": [{"branch": 3, "at": "q = (1/11, 0, 1/11)", "equivalent_wavevectors": 12, "frequency_cm-1": 36, "speed_km_per_s": 5.6, "lifetime_ps": 37, "percent_of_heat": 8.5}, {"branch": 3, "at": "q = (1/11, 0, 0)", "equivalent_wavevectors": 6, "frequency_cm-1": 35, "speed_km_per_s": 5.8, "lifetime_ps": 43, "percent_of_heat": 6.4}, {"branch": 1, "at": "q = (1/11, 0, 1/11)", "equivalent_wavevectors": 12, "frequency_cm-1": 18, "speed_km_per_s": 2.4, "lifetime_ps": 130, "percent_of_heat": 5.5}, {"branch": 2, "at": "q = (1/11, 0, 1/11)", "equivalent_wavevectors": 12, "frequency_cm-1": 23, "speed_km_per_s": 3.4, "lifetime_ps": 62, "percent_of_heat": 5.2}, {"branch": 2, "at": "q = (1/11, 0, 0)", "equivalent_wavevectors": 6, "frequency_cm-1": 22, "speed_km_per_s": 3.5, "lifetime_ps": 72, "percent_of_heat": 4.0}, {"branch": 3, "at": "q = (1/11, 0, 2/11)", "equivalent_wavevectors": 12, "frequency_cm-1": 39, "speed_km_per_s": 4.6, "lifetime_ps": 31, "percent_of_heat": 3.8}, {"branch": 1, "at": "q = (1/11, 0, 0)", "equivalent_wavevectors": 6, "frequency_cm-1": 10, "speed_km_per_s": 1.8, "lifetime_ps": 230, "percent_of_heat": 3.1}, {"branch": 1, "at": "q = (1/11, 0, 2/11)", "equivalent_wavevectors": 12, "frequency_cm-1": 26, "speed_km_per_s": 3.0, "lifetime_ps": 41, "percent_of_heat": 2.0}], "heat_capacity_weighted_anharmonic_linewidth_percent_of_frequency": 6.2, "cubic_forces_at_classical_thermal_displacements_percent_of_harmonic": 17, "four_phonon_percent_of_heat_carrying_phonons_scattering": 12, "tunnelling_percent_of_conductivity": 6}, "structure": {"cell": {"a": 6.043, "c": 5.788}, "sites": [["Hf", "1a", 0, 0, 0], ["Ti", "2c", "1/3", "2/3", 0], ["S", "6k", 0.3446, 0, 0.2445]], "relaxed_in": "r²SCAN+rVV10", "starting_structure": "a calculated one from the Alexandria database"}, "ground_state": {"method": "r²SCAN+rVV10", "program": "dft", "energy_above_hull_meV_per_atom": 14, "magnetic_order": "none"}, "notes_on_the_results": {"notes": ["The conductivity would be 15% higher without four-phonon scattering, and unchanged in the relaxation-time approximation.", "Our own correction for the longest sound waves, which phono3py's mesh samples poorly, gives 14% of the conductivity.", "The grains' walls are taken to scatter every phonon. The conductivity in grains includes 0.29 W/(m K) of tunnelling, which was calculated again with the walls' scattering added to the modes' widths. The values by axis within one grain include tunnelling.", "Tunnelling isn't calculated again for the mean values without four-phonon scattering and with one isotope of each element, but is held at 0.29 W/(m K).", "By the fitted force constants, the lowest optical mode at Γ is 72 cm⁻¹, moving the atoms mostly along c, with 50% of its kinetic energy on Hf, 30% on Ti and 21% on S; and the lowest mode of the waves that double the cell, at A, is 30 cm⁻¹, moving the atoms mostly perpendicular to c, with 42% of its kinetic energy on Hf, 37% on S and 22% on Ti. Under 40 cm⁻¹ the fit can be off by tens of cm⁻¹, and can hide a weak instability. A mode can be low because its atoms are heavy, so these shares needn't show which atom is held most loosely.", "At 300 K its phonons are strongly damped. Heat then also shifts their frequencies, which is left out, and can change the value by a third or more.", "A separate calculation of its harmonic spectrum, by frozen waves, found no imaginary mode at its own wavevectors.", "The remaining notes are on the crystal's structure and ground state.", "At its size, the gap in r²SCAN+rVV10 is typically 20 to 40% too narrow, by our tests, and can be under half the real one."]}, "run_times": {"this_property": ["Drawing of randomly displaced supercells: 1 s on 4 vCPUs (AMD EPYC).", "r²SCAN+rVV10 single point, 82 runs: from 7 s (36 atoms, 2×2×2 k-mesh) to 22 s (45 atoms, 9 k-points) on 16 vCPUs, summing to 16 min.", "r²SCAN+rVV10 single point, 22 runs: from 13 s (36 atoms, 6 k-points) to 21 s (27 atoms, 12 k-points) on 4 vCPUs (AMD EPYC), summing to 6.3 min.", "r²SCAN DFPT permittivity and Born charges with their ground state (9 atoms, 150 k-points, 8×8×8 k-mesh for the density and further k-points of its own for the field's response): 58 s on 16 vCPUs (AMD EPYC).", "phono3py and FourPhonon, phonon Boltzmann transport with three-phonon scattering and randomly sampled four-phonon processes, after a fit of force constants to given forces (9 atoms, 1,331 three-phonon q-points): 4.1 min on 16 vCPUs (Intel Xeon).", "Together these used 6.0 vCPU-hours."]}}